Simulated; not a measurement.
{"formula": "CuSiO3", "space_group": "Pmma", "property": "orbital make-up of the electronic states", "method": {"name": "r²SCAN+rVV10, with Löwdin's projections of the states", "program": "our DFT code", "known_error": "In our tests on 61 crystals, our DFT code and VASP agreed within 0.05 eV on a centre and 1 point on a share nine times in ten, but another choice of orbitals often changes a share by 10 to 60% of itself, and typically moves a centre by 0.1 eV, or by 0.3 for an early metal's d and 0.7 for a metal's p."}, "notes": ["Our DFT code projects the states on free atoms' orbitals, made orthogonal by Löwdin's method, and our own script averages over energy, so counts and shares are approximate.", "A shell's centre is the mean energy of the middle 80% of its filled states, over all its element's atoms, and its marks are the means around their 10% and 90% points. Its count includes its share of the bonds, so a formally empty shell has one too.", "What a shell has below the lowest energy that is counted, as in the 2s bands of N, O and F, is left out, so its count can be short.", "Energies are from the valence-band top, and states are counted down to −12 eV. A shell may have gaps between its marks, so its centre is a mean and needn't be a level. Weight in a distant band can pull a mark far out, and the centre too.", "The shares of the highest filled and the lowest empty state are means over any states that are degenerate with them. Those within 0.3 eV can differ, since a flatter band nearby can outweigh that state.", "The rest of the states lies in shells that aren't named, such as most elements' outer s, or in no orbital, as between the atoms. Most metals' empty p shells aren't projected on, so their neighbours' counts and shares take in part of that weight.", "The remaining notes are on the crystal's structure and ground state.", "A non-collinear magnetic order, of which none was calculated, may be lower.", "Without a U, the gap in r²SCAN+rVV10 of a compound with moments on an open d shell can be several times too narrow.", "r²SCAN+rVV10 can choose the wrong magnetic order, or give one to a crystal that really has none."], "values": {"filled_shells": {"Cu 3d": {"electrons_per_atom": 9.2, "centre_eV": -2.04, "lower_mark_eV": -4.9, "upper_mark_eV": -0.6}, "Si 3p": {"electrons_per_atom": 0.9, "centre_eV": -5.92, "lower_mark_eV": -7.7, "upper_mark_eV": -2.8}, "O 2p": {"electrons_per_atom": 5.2, "centre_eV": -4.27, "lower_mark_eV": -7.4, "upper_mark_eV": -1.3}}, "shares_within_0.3_eV_of_the_valence_band_top_percent": {"O 2p": 55, "Cu 3d": 41, "Si 3p": 1, "the rest": 4}, "shares_within_0.3_eV_of_the_conduction_band_bottom_percent": {"Cu 3d": 67, "O 2p": 24, "Si 3p": 2, "the rest": 7}, "shares_of_the_highest_filled_state_percent": {"O 2p": 57, "Cu 3d": 38, "the rest": 4}, "shares_of_the_lowest_empty_state_percent": {"Cu 3d": 70, "O 2p": 19, "Si 3p": 2, "the rest": 10}}, "structure": {"cell": {"a": 8.579, "b": 2.833, "c": 4.612}, "sites": [["Cu", "2a", 0, 0, 0], ["Si", "2f", 0.25, 0.5, 0.4125], ["O", "2e", 0.25, 0, 0.6014], ["O", "4j", 0.0938, 0.5, 0.2165]], "relaxed_in": "r²SCAN+rVV10", "starting_structure": "a calculated one from the Materials Project"}, "ground_state": {"method": "r²SCAN+rVV10", "program": "our DFT code", "energy_above_hull_meV_per_atom": 56, "magnetic_order": "antiferromagnetic"}, "notes_on_the_results": {"notes": ["The remaining notes are on the crystal's structure and ground state.", "An estimate puts this formula's other structure higher. It rests on a stored DFT result in our DFT code's r²SCAN, shifted by a fit to the scale of our DFT code's r²SCAN+rVV10. Only the shift depends on a structure that a learned potential relaxed."]}, "run_times": {"this_property": ["Our DFT code, r²SCAN+rVV10 single point with density of states (40 atoms, 48 k-points, 448-point k-mesh for the density of states, spin-polarised): 98 s on 16 vCPUs (AMD EPYC)."]}}